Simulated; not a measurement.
{"material": "amorphous SiO₂/largely crystalline HfO₂ with an oxide layer of 75% Tm and 25% In", "family": "dipole layers between amorphous silica and largely crystalline hafnia", "design": {"dopant": "Tm", "codopant": "In", "share": 25}, "added_cations_1e14_per_cm2": {"In": 1.81, "Tm": 5.44}, "method": "Learned potentials made this structure. NEP89 quenched the two films, and PET-MAD relaxed them, and then, with every mass set to 25 u, melted the middle of the stack at 5000 K, held it at 3200 K for 4.5 ps, cooled it to 1400 K in 9 ps and then to 100 K, and relaxed it. r²SCAN in our DFT code at 500 eV (PAW, Γ point, dipole correction) then relaxed it for up to 12 steps, towards 0.12 eV/Å. Atoms tagged 0 stayed where the potentials put them, and those tagged 2 moved as one body. The undoped stacks' and crystalline oxides' values were calculated beforehand in our DFT code, with the same PAW files. A threshold shift is the vacuum step of a blank, which is the same stack with a layer of HfO₂, less this stack's. The learned potential is poor for open 4f shells, so it melted Lu in place of Tm, and only the DFT relaxation tells the two apart. There Tm is trivalent, with its 4f electrons held in the core, so their levels are left out of the gap.", "check_against_measurements": "This method missed its check: for six elements, differences between mean shifts were 0.32 V off, where 0.25 was allowed and predicting no change gives 0.44. That supports a large change's direction, and not its size. The other quantities are unchecked. No measured shift was compared for In. No measured shift was compared for Tm.", "limits": "There is no silicon channel, gate metal or fixed charge, and the layer was put at the interface by hand. The potentials have no explicit long-range electrostatics. PET-MAD's energies favour large dipoles more than r²SCAN's do, so it probably exaggerates differences between layers. The slab's free faces can set its gap. The melt's height is fixed by an assumed volume for each oxide, which the added thickness mostly repeats.", "note": "This is one small glass. Its step scatters from glass to glass by 0.6 to 1.2 V, depending on the layer, so only the mean of many is a prediction. A state's shares are as our DFT code divides it among the atoms, and another division would give other shares.", "caution": "Some of these results are doubtful; see the notes after them.", "zero_of_the_shifts": "The blank only adds HfO₂ to HfO₂, which should shift nothing, yet its vacuum step lies 0.26 ± 0.05 V from that of the stack with no layer, for an unknown cause. So the zero of these shifts is unsure by about that much, and those from the blank were mostly more negative than the measured ones. This layer's mean shift is negative from the blank and positive from the stack with no layer, so the calculation doesn't show which way it moves a threshold.", "threshold_shift_of_all_cells_V": {"mean": -0.171, "standard_error": 0.075, "cells": 128, "mean_from_the_stack_with_no_layer": 0.094}, "r2SCAN": {"vacuum_step_hafnia_less_silica_eV": -1.86, "slab_gap_eV": 3.922, "highest_filled_state_shares": {"O": 0.95, "Si": 0.03, "Hf": 0.0, "In": 0.0, "Tm": 0.02}, "lowest_empty_state_shares": {"O": 0.57, "Si": 0.05, "Hf": 0.04, "In": 0.3, "Tm": 0.05}, "threshold_shift_V": -0.143, "largest_force_left_eV_per_angstrom": 0.108, "dopants": {"In": {"effective_coordination_number": 5.12, "oxygen_bond_angstrom": 2.16, "share_of_its_oxygens_on_Si": 0.55, "share_of_its_oxygens_on_Hf": 0.18}, "Tm": {"effective_coordination_number": 4.86, "oxygen_bond_angstrom": 2.199, "share_of_its_oxygens_on_Si": 0.58, "share_of_its_oxygens_on_Hf": 0.38}}, "Si_O_Si_bridges": 39, "oxygens_on_one_Si": 18, "O_O_bonds": 0}, "structure_from_the_learned_potentials": {"cell_angstrom": [10.5, 10.5, 30.0], "elements": "O O Si O Si Si Si O O O O Si O O O O O O O Si O Si O Si O Si Si O O Si O Si O O O O O Si O O Si O Si Si O O Si O O O O Si Si O O O Si O Si O O O O O O O O Si O Si Si O Hf O O Hf O Hf O O Hf O Hf O O O O O Hf Hf O O Hf O O O O Hf O O Hf O O O O O O O Hf Hf O O O O Hf O Hf O Hf Hf O O Hf Hf Hf O O Hf O O Hf O Hf O O O O Hf O Hf O O O O In Tm O O O O O Tm Tm O Tm O O In O O Tm Tm O O", "tags": "01110001101101101001010101101101101111000100010111111011000110001001110122111111122221211221121121211211112212212122222112221121222221112211212111111111111111111111", "positions_angstrom": [[1.367, 3.552, 9.339], [0.73, 4.781, 11.587], [6.897, 4.825, 9.853], [6.05, 1.175, 13.643], [2.68, 0.043, 7.544], [1.785, 3.06, 7.843], [7.221, 2.867, 6.228], [3.109, 8.427, 13.472], [9.569, 9.035, 11.93], [1.906, 1.447, 7.776], [6.994, 9.264, 11.858], [3.854, 7.422, 12.421], [5.672, 4.278, 8.931], [1.127, 5.608, 16.598], [5.275, 7.001, 13.046], [3.459, 10.0, 8.89], [3.076, 1.841, 15.384], [0.466, 3.497, 6.918], [2.461, 7.602, 8.869], [9.673, 2.203, 16.487], [6.526, 1.433, 5.826], [1.798, 5.563, 15.129], [8.234, 2.994, 7.58], [6.95, 10.462, 10.754], [9.153, 5.465, 6.85], [6.567, 6.108, 12.54], [10.14, 8.255, 17.592], [6.089, 9.77, 7.06], [5.518, 0.732, 11.045], [8.206, 8.595, 12.7], [8.081, 5.749, 9.168], [0.478, 8.866, 11.193], [9.892, 2.769, 10.402], [5.876, 3.805, 6.441], [3.683, 0.433, 12.994], [0.906, 7.335, 11.463], [6.249, 5.798, 10.988], [0.841, 3.3, 10.87], [10.291, 7.312, 8.163], [7.688, 7.738, 7.638], [4.943, 3.433, 7.751], [1.452, 10.334, 14.272], [8.811, 6.591, 7.971], [9.366, 3.856, 6.698], [3.839, 0.305, 6.396], [3.893, 8.224, 11.017], [5.399, 0.698, 6.793], [1.46, 2.363, 12.018], [8.853, 2.8, 12.807], [7.921, 6.986, 12.698], [2.99, 6.029, 12.339], [1.323, 6.048, 12.334], [8.574, 2.546, 11.254], [5.242, 8.067, 8.85], [7.45, 3.55, 10.66], [9.908, 1.272, 15.146], [3.756, 8.474, 9.422], [8.5, 3.417, 5.308], [6.584, 8.789, 8.228], [4.479, 2.906, 12.546], [3.264, 6.276, 15.316], [1.533, 9.385, 7.247], [3.312, 3.668, 7.541], [7.314, 9.8, 9.277], [8.372, 9.093, 14.217], [0.505, 9.265, 9.64], [5.182, 1.82, 7.983], [2.476, 9.879, 13.108], [8.114, 1.019, 11.013], [4.939, 1.375, 12.45], [1.046, 8.33, 8.426], [1.613, 9.844, 11.767], [8.464, 9.685, 23.158], [4.966, 0.62, 24.685], [4.706, 9.192, 16.156], [1.518, 0.004, 19.318], [7.14, 7.064, 18.577], [2.549, 2.154, 17.302], [4.987, 7.008, 20.44], [6.713, 1.484, 19.177], [10.1, 3.091, 20.605], [10.212, 5.553, 22.876], [1.46, 4.434, 23.162], [3.214, 0.297, 22.873], [3.213, 5.544, 22.867], [1.432, 9.299, 21.009], [10.214, 0.302, 22.865], [4.979, 4.285, 21.01], [1.402, 5.48, 18.577], [6.714, 7.02, 24.258], [1.462, 0.619, 24.686], [2.857, 6.919, 18.453], [4.892, 0.384, 19.435], [1.46, 3.061, 24.636], [8.398, 1.853, 20.888], [5.55, 3.239, 15.54], [4.959, 3.062, 24.64], [8.329, 5.576, 19.209], [3.212, 3.018, 22.68], [8.531, 9.473, 20.943], [6.652, 3.02, 20.583], [8.461, 5.872, 24.692], [0.06, 1.272, 19.894], [1.466, 3.926, 21.033], [1.341, 6.732, 20.427], [6.802, 0.593, 16.294], [10.213, 8.276, 22.679], [6.713, 8.274, 22.675], [6.654, 8.072, 20.383], [10.214, 7.023, 24.264], [4.963, 5.871, 24.681], [5.027, 9.507, 21.004], [10.214, 3.026, 22.678], [8.393, 4.324, 21.015], [3.214, 7.017, 24.254], [3.213, 8.27, 22.671], [10.215, 1.769, 24.26], [6.715, 0.301, 22.868], [6.714, 1.767, 24.263], [3.346, 3.21, 20.558], [10.113, 4.408, 19.052], [8.465, 0.619, 24.686], [1.463, 9.684, 23.157], [3.214, 1.767, 24.264], [10.235, 7.946, 20.652], [4.536, 1.5, 17.646], [8.463, 8.314, 24.631], [3.253, 7.862, 20.383], [4.963, 8.312, 24.629], [8.465, 3.061, 24.633], [4.963, 4.429, 23.161], [6.714, 5.549, 22.87], [8.464, 4.436, 23.163], [3.333, 9.406, 19.029], [8.448, 3.218, 16.064], [8.488, 6.905, 20.749], [1.466, 8.313, 24.63], [4.965, 9.683, 23.157], [1.65, 0.414, 17.407], [8.515, 0.46, 19.499], [1.466, 5.872, 24.687], [10.27, 9.262, 18.928], [6.708, 3.022, 22.682], [6.64, 9.599, 18.921], [10.104, 9.706, 15.121], [1.299, 2.147, 14.102], [0.898, 6.261, 13.913], [2.153, 4.11, 14.506], [2.713, 3.912, 18.614], [10.021, 6.86, 18.428], [2.818, 1.485, 19.575], [6.666, 2.547, 17.261], [4.367, 4.295, 14.126], [8.893, 8.812, 16.77], [3.036, 7.995, 16.618], [6.993, 4.093, 18.836], [0.851, 8.435, 16.524], [4.878, 0.764, 15.46], [6.516, 4.811, 13.5], [9.026, 1.401, 17.749], [6.76, 9.071, 16.827], [7.346, 2.91, 14.205], [4.919, 1.827, 20.808], [0.664, 2.827, 16.674]]}, "structure_after_r2SCAN": {"cell_angstrom": [10.5, 10.5, 30.0], "elements": "O O Si O Si Si Si O O O O Si O O O O O O O Si O Si O Si O Si Si O O Si O Si O O O O O Si O O Si O Si Si O O Si O O O O Si Si O O O Si O Si O O O O O O O O Si O Si Si O Hf O O Hf O Hf O O Hf O Hf O O O O O Hf Hf O O Hf O O O O Hf O O Hf O O O O O O O Hf Hf O O O O Hf O Hf O Hf Hf O O Hf Hf Hf O O Hf O O Hf O Hf O O O O Hf O Hf O O O O In Tm O O O O O Tm Tm O Tm O O In O O Tm Tm O O", "tags": "01110001101101101001010101101101101111000100010111111011000110001001110122111111122221211221121121211211112212212122222112221121222221112211212111111111111111111111", "positions_angstrom": [[1.367, 3.552, 9.339], [0.717, 4.822, 11.576], [6.876, 4.86, 9.854], [6.042, 1.233, 13.544], [2.68, 0.043, 7.544], [1.785, 3.06, 7.843], [7.221, 2.867, 6.228], [3.066, 8.53, 13.48], [9.55, 9.108, 11.931], [1.906, 1.447, 7.776], [6.958, 9.333, 11.836], [3.814, 7.518, 12.432], [5.672, 4.278, 8.931], [1.092, 5.826, 16.534], [5.255, 7.106, 13.013], [3.459, 10.0, 8.89], [3.039, 2.038, 15.282], [0.466, 3.497, 6.918], [2.461, 7.602, 8.869], [9.604, 2.418, 16.366], [6.526, 1.433, 5.826], [1.765, 5.702, 15.07], [8.234, 2.994, 7.58], [6.932, 10.514, 10.717], [9.153, 5.465, 6.85], [6.528, 6.204, 12.478], [10.097, 8.542, 17.523], [6.089, 9.77, 7.06], [5.494, 0.779, 10.96], [8.168, 8.661, 12.666], [8.081, 5.749, 9.168], [0.455, 8.908, 11.191], [9.865, 2.839, 10.334], [5.876, 3.805, 6.441], [3.672, 0.508, 12.935], [0.865, 7.372, 11.416], [6.204, 5.882, 10.93], [0.81, 3.343, 10.848], [10.291, 7.312, 8.163], [7.688, 7.738, 7.638], [4.943, 3.433, 7.751], [1.42, 10.482, 14.235], [8.811, 6.591, 7.971], [9.366, 3.856, 6.698], [3.839, 0.305, 6.396], [3.868, 8.296, 11.022], [5.399, 0.698, 6.793], [1.441, 2.4, 11.972], [8.922, 2.846, 12.762], [7.901, 7.052, 12.631], [2.965, 6.114, 12.329], [1.296, 6.109, 12.302], [8.576, 2.595, 11.219], [5.242, 8.067, 8.85], [7.421, 3.616, 10.716], [9.795, 1.41, 15.08], [3.756, 8.474, 9.422], [8.5, 3.417, 5.308], [6.584, 8.789, 8.228], [4.483, 2.969, 12.445], [3.242, 6.389, 15.246], [1.533, 9.385, 7.247], [3.312, 3.668, 7.541], [7.314, 9.8, 9.277], [8.304, 9.147, 14.189], [0.505, 9.265, 9.64], [5.182, 1.82, 7.983], [2.445, 9.991, 13.085], [8.09, 1.076, 10.983], [4.923, 1.432, 12.361], [1.046, 8.33, 8.426], [1.586, 9.892, 11.751], [8.391, 10.016, 23.042], [4.893, 0.951, 24.569], [4.643, 9.396, 16.081], [1.459, 0.306, 19.226], [7.076, 7.376, 18.444], [2.503, 2.413, 17.179], [4.916, 7.334, 20.342], [6.65, 1.762, 19.104], [10.031, 3.4, 20.491], [10.138, 5.884, 22.761], [1.386, 4.764, 23.046], [3.141, 0.628, 22.758], [3.139, 5.875, 22.751], [1.364, 9.604, 20.915], [10.141, 0.633, 22.75], [4.904, 4.6, 20.892], [1.344, 5.745, 18.514], [6.64, 7.351, 24.143], [1.388, 0.95, 24.57], [2.787, 7.192, 18.376], [4.822, 0.676, 19.336], [1.386, 3.392, 24.52], [8.335, 2.178, 20.784], [5.517, 3.326, 15.404], [4.885, 3.393, 24.524], [8.262, 5.873, 19.094], [3.138, 3.349, 22.564], [8.461, 9.785, 20.843], [6.581, 3.331, 20.466], [8.388, 6.203, 24.576], [-0.0, 1.583, 19.802], [1.395, 4.264, 20.902], [1.266, 7.035, 20.352], [6.754, 0.773, 16.251], [10.139, 8.606, 22.563], [6.639, 8.604, 22.56], [6.583, 8.381, 20.288], [10.14, 7.354, 24.148], [4.89, 6.202, 24.565], [4.959, 9.828, 20.917], [10.141, 3.357, 22.562], [8.324, 4.653, 20.898], [3.141, 7.348, 24.139], [3.14, 8.601, 22.555], [10.141, 2.1, 24.144], [6.641, 0.632, 22.752], [6.641, 2.098, 24.148], [3.28, 3.513, 20.442], [10.031, 4.691, 18.924], [8.391, 0.95, 24.57], [1.39, 10.015, 23.042], [3.14, 2.098, 24.148], [10.165, 8.242, 20.556], [4.478, 1.77, 17.562], [8.389, 8.645, 24.516], [3.169, 8.17, 20.282], [4.889, 8.643, 24.513], [8.392, 3.392, 24.518], [4.889, 4.76, 23.045], [6.641, 5.879, 22.754], [8.39, 4.767, 23.048], [3.263, 9.701, 18.939], [8.393, 3.426, 15.911], [8.405, 7.216, 20.632], [1.392, 8.644, 24.514], [4.891, 10.014, 23.042], [1.572, 0.703, 17.32], [8.454, 0.768, 19.413], [1.392, 6.202, 24.572], [10.229, 9.548, 18.846], [6.635, 3.353, 22.567], [6.545, 9.881, 18.838], [10.034, 9.862, 15.009], [1.186, 2.291, 14.056], [0.849, 6.384, 13.863], [2.094, 4.249, 14.441], [2.645, 4.176, 18.49], [9.96, 7.145, 18.347], [2.752, 1.777, 19.496], [6.648, 2.759, 17.163], [4.302, 4.372, 14.013], [8.852, 9.128, 16.728], [2.976, 8.174, 16.478], [6.946, 4.374, 18.711], [0.804, 8.662, 16.453], [4.847, 0.95, 15.375], [6.471, 4.904, 13.42], [8.949, 1.715, 17.678], [6.706, 9.223, 16.776], [7.314, 2.996, 14.071], [4.854, 2.147, 20.695], [0.599, 3.045, 16.477]]}, "notes_on_the_results": {"known_limit": "Where our DFT code holds a lanthanide's 4f shell in the core, it uses pslibrary's PAW files with an added f projector. That projector was set by agreement with VASP, so a repeat in VASP isn't wholly independent. "}, "run_times": ["melt and quench of 2 cells with the learned potential PET-MAD, 64 runs (164 atoms): 2,062 to 6,628 s each on 4 vCPUs (AMD EPYC, Intel Xeon).", "r²SCAN relaxation in our DFT code, 128 runs (164 atoms): 166 to 1,168 s each on 16 vCPUs (AMD EPYC, Intel Xeon).", "HSE06 single point in our DFT code, 4 runs (164 atoms): 522 to 1,091 s each on 16 vCPUs (AMD EPYC, Intel Xeon)."]}